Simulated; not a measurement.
{"formula": "C7H7IN2O", "space_group": "C2/c", "property": "Bader charges", "method": {"name": "r²SCAN+rVV10, with Bader's analysis of the density", "program": "our DFT code", "known_error": "In our tests on over 100 crystals, our DFT code's and VASP's mean charges of an element differed by 0.01 e in the median, and by about 0.3 e at most, in perchlorates, where our DFT code's match a calculation with all the electrons."}, "notes": ["Sites are numbered by element in the order of the structure's list, and are given only where an element's atoms differ by 0.05 e or more.", "A Bader charge is not an oxidation state: in a salt it's usually smaller, and in an alloy it also counts how the atoms share the space.", "Our own script averages the atoms' charges, and gives any maximum of the density on a bond between two like atoms of a non-metal or metalloid to those atoms.", "The values leave out spin–orbit coupling.", "The remaining notes are on the crystal's structure and ground state.", "In a crystal of molecules, the gap in r²SCAN+rVV10 was typically 35 to 45% narrower than by G₀W₀ in our tests."], "caution": "The crystal's structure or ground state is in some doubt; see the notes after the results.", "structure": {"cell": {"a": 29.627, "b": 4.092, "c": 12.796, "beta": 89.66}, "sites": [["C", "8f", 0.0587, 0.0769, 0.3771], ["C", "8f", 0.0964, 0.0282, 0.0512], ["C", "8f", 0.0953, 0.0627, 0.9426], ["C", "8f", 0.1312, 0.1648, 0.1086], ["C", "8f", 0.1297, 0.2377, 0.8926], ["C", "8f", 0.1656, 0.33, 0.0568], ["C", "8f", 0.1653, 0.3691, 0.9489], ["H", "8f", 0.0075, 0.3801, 0.8269], ["H", "8f", 0.0208, 0.2742, 0.1746], ["H", "8f", 0.0337, 0.3584, 0.5012], ["H", "8f", 0.0704, 0.102, 0.5941], ["H", "8f", 0.131, 0.1409, 0.1928], ["H", "8f", 0.1283, 0.2715, 0.8087], ["H", "8f", 0.192, 0.5013, 0.9091], ["O", "8f", 0.0539, -0.0025, 0.2841], ["N", "8f", 0.0056, 0.4404, 0.1265], ["N", "8f", 0.0307, 0.2883, 0.4249], ["I", "8f", 0.2185, 0.4755, 0.6459]], "relaxed_in": "r²SCAN+rVV10", "starting_structure": "a measured one from the Crystallography Open Database"}, "values": {"mean_charges_e": {"C": 0.17, "H": 0.24, "O": -1.25, "N": -0.85, "I": 0.11}, "charges_of_unlike_sites_e": {"C1": 1.5, "C2": -0.03, "C3": -0.03, "C4": 0.01, "C5": -0.03, "C6": -0.27, "C7": 0.01, "H1": 0.41, "H2": 0.45, "H3": 0.49, "H4": 0.08, "H5": 0.08, "H6": 0.08, "H7": 0.08, "N1": -0.75, "N2": -0.94}, "mean_basin_volumes_Å3": {"C": 10.2, "H": 4.9, "O": 16.8, "N": 12.9, "I": 44.4}}, "ground_state": {"method": "r²SCAN+rVV10", "program": "our DFT code", "energy_above_hull_meV_per_atom": 297, "magnetic_order": "none"}, "notes_on_the_results": {"notes": ["The remaining notes are on the crystal's structure and ground state.", "The crystal's relaxation moved far from the starting structure.", "Its volume ends 8% smaller and its cell's b ends 8% shorter than in the measured structure from which it began. The calculation leaves out thermal and zero-point expansion."]}, "run_times": {"this_property": ["Our DFT code, r²SCAN+rVV10 single point with Bader charges (72 atoms, 60 k-points): 48 s on 16 vCPUs (Intel Xeon)."]}}